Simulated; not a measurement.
{"material": "amorphous SiO₂/largely crystalline HfO₂ with an oxide layer of 75% Ge and 25% B", "family": "dipole layers between amorphous silica and largely crystalline hafnia", "design": {"dopant": "Ge", "codopant": "B", "share": 25}, "added_cations_1e14_per_cm2": {"B": 1.81, "Ge": 5.44}, "method": "Learned potentials made this structure. NEP89 quenched the two films, and PET-MAD relaxed them, and then, with every mass set to 25 u, melted the middle of the stack at 5000 K, held it at 3200 K for 4.5 ps, cooled it to 1400 K in 9 ps and then to 100 K, and relaxed it. r²SCAN at 500 eV (PAW, Γ point, dipole correction) then relaxed it for up to 12 steps, towards 0.12 eV/Å. Atoms tagged 0 stayed where the potentials put them, and those tagged 2 moved as one body. The undoped stacks' and crystalline oxides' values were calculated beforehand in the DFT code, with the same PAW files. A threshold shift is the vacuum step of a blank, which is the same stack with a layer of HfO₂, less this stack's.", "check_against_measurements": "This method missed its check: for six elements, differences between mean shifts were 0.32 V off, where 0.25 was allowed and predicting no change gives 0.44. That supports a large change's direction, and not its size. The other quantities are unchecked. No measured shift was compared for B. No measured shift was compared for Ge.", "limits": "There is no silicon channel, gate metal or fixed charge, and the layer was put at the interface by hand. The potentials have no explicit long-range electrostatics. PET-MAD's energies favour large dipoles more than r²SCAN's do, so it probably exaggerates differences between layers. The slab's free faces can set its gap. The melt's height is fixed by an assumed volume for each oxide, which the added thickness mostly repeats.", "note": "This is one small glass. Its step scatters from glass to glass by 0.6 to 1.2 V, depending on the layer, so only the mean of many is a prediction. A state's shares are as the DFT code divides it among the atoms, and another division would give other shares.", "zero_of_the_shifts": "The blank only adds HfO₂ to HfO₂, which should shift nothing, yet its vacuum step lies 0.26 ± 0.05 V from that of the stack with no layer, for an unknown cause. So the zero of these shifts is unsure by about that much, and those from the blank were mostly more negative than the measured ones. This layer's mean shift is negative from the blank and positive from the stack with no layer, so the calculation doesn't show which way it moves a threshold.", "threshold_shift_of_all_cells_V": {"mean": -0.161, "standard_error": 0.087, "cells": 124, "mean_from_the_stack_with_no_layer": 0.099}, "r2SCAN": {"vacuum_step_hafnia_less_silica_eV": -2.393, "slab_gap_eV": 4.056, "highest_filled_state_shares": {"O": 0.97, "Si": 0.03, "Hf": 0.0, "B": 0.0, "Ge": 0.0}, "lowest_empty_state_shares": {"O": 0.4, "Si": 0.0, "Hf": 0.6, "B": 0.0, "Ge": 0.0}, "threshold_shift_V": 0.697, "largest_force_left_eV_per_angstrom": 0.066, "dopants": {"B": {"effective_coordination_number": 2.95, "oxygen_bond_angstrom": 1.374, "share_of_its_oxygens_on_Si": 0.17, "share_of_its_oxygens_on_Hf": 0.5}, "Ge": {"effective_coordination_number": 4.05, "oxygen_bond_angstrom": 1.759, "share_of_its_oxygens_on_Si": 0.11, "share_of_its_oxygens_on_Hf": 0.47}}, "Si_O_Si_bridges": 46, "oxygens_on_one_Si": 4, "O_O_bonds": 0}, "structure_from_the_learned_potentials": {"cell_angstrom": [10.5, 10.5, 29.0], "elements": "O O O O O Si Si O O O O O O O Si O O Si O O O Si Si Si Si O O Si O O O Si O Si O O O O O O O Si O O O Si O Si O O Si Si O O Si O Si O O Si Si O O O Si O Si O O Si O Si O O O O Hf Hf O Hf Hf O O O O O O O O Hf O O Hf Hf O Hf O Hf Hf O O O Hf O Hf Hf O Hf O Hf O O O O Hf O Hf Hf O Hf O Hf O Hf O O O O O O O O O O O O O O O Hf Hf Hf O O O O B O O Ge O Ge Ge B O O O O O O O Ge O Ge O Ge O", "tags": "00010000110000011110000101110100111110010010011010111110110100111001111021121221221111122221212221111121122211212212122211121112221211222121211211111111111111111111111", "positions_angstrom": [[8.595, 2.858, 5.18], [7.49, 2.323, 7.49], [4.572, 2.184, 7.774], [4.124, 9.184, 10.579], [8.938, 7.068, 8.431], [7.246, 3.088, 6.081], [4.482, 1.883, 6.185], [7.182, 4.684, 6.363], [7.585, 3.025, 11.451], [3.273, 0.991, 9.672], [0.291, 10.341, 7.844], [3.583, 8.041, 5.728], [9.866, 8.601, 6.138], [5.073, 6.066, 6.292], [10.054, 2.414, 5.782], [9.807, 4.629, 11.554], [1.651, 4.79, 12.22], [4.73, 1.696, 9.262], [5.25, 3.021, 10.025], [5.875, 2.416, 5.501], [7.478, 7.368, 6.33], [3.532, 6.531, 6.332], [8.811, 2.454, 8.412], [4.77, 10.056, 11.842], [6.568, 6.095, 6.866], [8.79, 3.778, 9.286], [1.651, 1.939, 12.657], [2.315, 3.438, 12.876], [2.935, 6.519, 7.852], [3.485, 4.882, 9.814], [10.207, 0.818, 5.444], [3.209, 9.513, 6.315], [5.364, 5.284, 11.578], [10.358, 8.727, 11.599], [0.911, 9.814, 12.206], [2.513, 3.79, 14.442], [9.013, 1.149, 9.331], [2.65, 5.409, 5.518], [6.499, 6.269, 8.487], [5.484, 1.046, 11.617], [4.184, 0.282, 5.94], [2.167, 3.931, 6.059], [1.044, 5.595, 9.699], [8.343, 9.506, 7.957], [10.048, 2.59, 7.392], [7.655, 6.862, 9.49], [3.714, 3.341, 12.063], [9.527, 10.202, 8.854], [7.799, 5.718, 10.609], [0.786, 3.398, 5.356], [4.437, 4.152, 10.875], [1.924, 0.347, 12.969], [10.025, 9.286, 10.097], [5.411, 0.195, 8.98], [0.6, 5.587, 11.281], [2.064, 4.099, 7.694], [3.899, 10.011, 9.204], [3.483, 10.402, 12.737], [1.741, 9.798, 5.72], [8.447, 4.247, 10.781], [8.673, 8.107, 7.162], [3.147, 9.31, 7.918], [0.411, 7.182, 11.628], [6.037, 9.15, 12.384], [7.526, 9.178, 11.664], [3.262, 2.797, 5.654], [2.335, 5.307, 8.764], [7.339, 8.249, 10.309], [7.86, 0.301, 11.591], [6.99, 1.604, 12.05], [8.904, 8.658, 12.371], [0.245, 10.005, 6.254], [3.883, 2.627, 23.754], [7.709, 4.34, 18.075], [7.065, 6.483, 16.431], [1.442, 2.626, 23.814], [8.901, 0.737, 19.688], [2.591, 4.376, 23.388], [9.091, 7.875, 21.8], [8.844, 7.952, 19.788], [0.002, 6.125, 22.29], [9.132, 9.631, 23.75], [5.005, 6.076, 20.118], [2.682, 3.666, 17.699], [2.013, 8.322, 18.665], [2.146, 0.616, 18.818], [5.125, 2.647, 20.068], [9.131, 2.63, 23.752], [6.69, 2.628, 23.807], [2.59, 0.875, 23.387], [6.371, 0.878, 21.989], [4.197, 6.361, 16.377], [7.837, 4.377, 23.381], [3.742, 4.289, 19.618], [1.441, 9.624, 23.813], [0.004, 2.627, 22.284], [9.094, 0.884, 21.796], [1.123, 2.546, 18.5], [3.926, 0.99, 19.694], [7.662, 9.576, 19.29], [0.48, 9.104, 16.417], [8.056, 9.292, 16.55], [2.59, 7.874, 23.39], [5.456, 4.346, 14.305], [2.954, 4.791, 16.075], [5.252, 6.128, 22.28], [6.367, 4.378, 21.99], [7.838, 7.877, 23.382], [6.988, 1.903, 13.648], [6.313, 9.543, 17.481], [3.843, 0.878, 21.802], [9.688, 7.47, 17.982], [6.691, 6.128, 23.805], [3.884, 9.63, 23.759], [6.513, 2.651, 18.222], [3.842, 7.882, 21.803], [3.851, 7.752, 19.652], [7.84, 0.878, 23.379], [1.119, 0.877, 21.998], [0.006, 9.625, 22.283], [10.239, 6.267, 20.187], [8.959, 4.348, 19.657], [8.288, 1.417, 17.657], [5.253, 2.627, 22.281], [10.285, 2.48, 20.076], [2.767, 8.537, 14.852], [5.448, 0.774, 18.227], [1.117, 4.378, 22.002], [1.443, 6.125, 23.82], [3.886, 6.128, 23.756], [10.105, 9.577, 20.238], [6.691, 9.628, 23.808], [10.421, 2.35, 16.767], [4.518, 9.614, 20.173], [9.088, 4.384, 21.797], [3.839, 4.382, 21.8], [9.132, 6.127, 23.761], [7.797, 2.531, 19.875], [1.119, 7.872, 22.001], [6.341, 5.95, 18.184], [5.252, 9.628, 22.284], [0.918, 6.321, 18.378], [2.607, 5.995, 19.432], [6.368, 7.879, 21.991], [5.348, 8.981, 15.853], [2.765, 10.156, 16.605], [9.613, 1.436, 17.284], [1.739, 0.173, 14.561], [10.322, 0.478, 18.116], [1.476, 9.801, 17.762], [7.207, 6.44, 13.503], [8.001, 6.027, 15.023], [9.446, 8.292, 16.396], [2.397, 9.763, 15.335], [5.152, 4.32, 18.124], [1.456, 5.897, 16.533], [5.469, 7.914, 18.371], [7.7, 6.262, 19.667], [2.584, 2.698, 20.007], [0.142, 4.428, 18.517], [9.418, 7.058, 15.155], [4.274, 7.748, 15.274], [6.247, 2.553, 16.239], [5.621, 5.749, 13.233], [8.217, 4.278, 14.909], [6.779, 3.239, 14.772], [4.45, 6.934, 13.71]]}, "structure_after_r2SCAN": {"cell_angstrom": [10.5, 10.5, 29.0], "elements": "O O O O O Si Si O O O O O O O Si O O Si O O O Si Si Si Si O O Si O O O Si O Si O O O O O O O Si O O O Si O Si O O Si Si O O Si O Si O O Si Si O O O Si O Si O O Si O Si O O O O Hf Hf O Hf Hf O O O O O O O O Hf O O Hf Hf O Hf O Hf Hf O O O Hf O Hf Hf O Hf O Hf O O O O Hf O Hf Hf O Hf O Hf O Hf O O O O O O O O O O O O O O O Hf Hf Hf O O O O B O O Ge O Ge Ge B O O O O O O O Ge O Ge O Ge O", "tags": "00010000110000011110000101110100111110010010011010111110110100111001111021121221221111122221212221111121122211212212122211121112221211222121211211111111111111111111111", "positions_angstrom": [[8.595, 2.858, 5.18], [7.49, 2.323, 7.49], [4.572, 2.184, 7.774], [4.108, 9.136, 10.586], [8.938, 7.068, 8.431], [7.246, 3.088, 6.081], [4.482, 1.883, 6.185], [7.182, 4.684, 6.363], [7.549, 2.96, 11.511], [3.262, 0.942, 9.66], [0.291, 10.341, 7.844], [3.583, 8.041, 5.728], [9.866, 8.601, 6.138], [5.073, 6.066, 6.292], [10.054, 2.414, 5.782], [9.764, 4.546, 11.559], [1.577, 4.663, 12.251], [4.712, 1.635, 9.234], [5.244, 2.927, 10.035], [5.875, 2.416, 5.501], [7.478, 7.368, 6.33], [3.532, 6.531, 6.332], [8.811, 2.454, 8.412], [4.755, 9.972, 11.87], [6.568, 6.095, 6.866], [8.724, 3.759, 9.306], [1.586, 1.762, 12.688], [2.225, 3.277, 12.849], [2.935, 6.519, 7.852], [3.493, 4.847, 9.802], [10.207, 0.818, 5.444], [3.209, 9.513, 6.315], [5.367, 5.062, 11.618], [10.318, 8.638, 11.584], [0.894, 9.666, 12.236], [2.42, 3.549, 14.436], [9.031, 1.153, 9.334], [2.65, 5.409, 5.518], [6.499, 6.269, 8.487], [5.455, 0.962, 11.643], [4.184, 0.282, 5.94], [2.167, 3.931, 6.059], [1.045, 5.532, 9.719], [8.343, 9.506, 7.957], [10.048, 2.59, 7.392], [7.658, 6.826, 9.487], [3.598, 3.208, 12.0], [9.527, 10.202, 8.854], [7.778, 5.691, 10.626], [0.786, 3.398, 5.356], [4.382, 4.032, 10.854], [1.899, 0.182, 13.013], [10.007, 9.262, 10.099], [5.402, 0.145, 8.965], [0.563, 5.496, 11.288], [2.064, 4.099, 7.694], [3.897, 9.966, 9.214], [3.47, 10.285, 12.786], [1.741, 9.798, 5.72], [8.385, 4.198, 10.808], [8.673, 8.107, 7.162], [3.147, 9.31, 7.918], [0.359, 7.089, 11.617], [6.025, 9.062, 12.397], [7.497, 9.101, 11.644], [3.262, 2.797, 5.654], [2.335, 5.307, 8.764], [7.308, 8.208, 10.283], [7.836, 0.21, 11.506], [6.981, 1.49, 12.031], [8.866, 8.57, 12.359], [0.245, 10.005, 6.254], [3.53, 1.998, 23.843], [7.383, 3.749, 18.171], [6.819, 5.976, 16.574], [1.089, 1.997, 23.903], [8.578, 0.118, 19.776], [2.238, 3.746, 23.478], [8.738, 7.246, 21.889], [8.541, 7.35, 19.876], [-0.35, 5.496, 22.379], [8.779, 9.001, 23.839], [4.692, 5.456, 20.197], [2.356, 3.124, 17.806], [1.758, 7.744, 18.69], [1.831, 0.043, 18.86], [4.79, 2.049, 20.136], [8.778, 2.001, 23.842], [6.337, 1.998, 23.896], [2.237, 0.246, 23.477], [6.018, 0.249, 22.078], [3.859, 5.927, 16.366], [7.484, 3.748, 23.47], [3.432, 3.684, 19.685], [1.088, 8.995, 23.902], [-0.349, 1.998, 22.373], [8.741, 0.254, 21.885], [0.826, 2.002, 18.585], [3.609, 0.385, 19.764], [7.342, 8.954, 19.388], [0.253, 8.612, 16.396], [7.806, 8.746, 16.643], [2.237, 7.245, 23.479], [5.357, 3.927, 14.326], [2.706, 4.315, 16.192], [4.9, 5.499, 22.369], [6.014, 3.749, 22.079], [7.485, 7.247, 23.471], [7.028, 1.602, 13.651], [6.048, 8.959, 17.564], [3.49, 0.249, 21.891], [9.47, 6.975, 18.086], [6.338, 5.499, 23.895], [3.531, 9.001, 23.849], [6.208, 2.053, 18.242], [3.489, 7.252, 21.892], [3.55, 7.155, 19.723], [7.487, 0.249, 23.469], [0.766, 0.247, 22.087], [-0.347, 8.996, 22.372], [9.917, 5.65, 20.277], [8.623, 3.723, 19.742], [7.987, 0.825, 17.746], [4.9, 1.998, 22.37], [9.957, 1.863, 20.154], [2.599, 8.216, 14.744], [5.138, 0.183, 18.291], [0.764, 3.749, 22.092], [1.09, 5.496, 23.91], [3.533, 5.499, 23.846], [9.776, 8.96, 20.35], [6.338, 8.999, 23.897], [10.175, 1.639, 16.885], [4.192, 9.011, 20.26], [8.735, 3.754, 21.886], [3.486, 3.752, 21.889], [8.779, 5.498, 23.85], [7.455, 1.916, 19.943], [0.766, 7.242, 22.09], [6.037, 5.369, 18.277], [4.899, 8.999, 22.373], [0.612, 5.726, 18.488], [2.294, 5.41, 19.539], [6.016, 7.249, 22.08], [5.109, 8.468, 15.927], [2.545, 9.63, 16.659], [9.326, 0.75, 17.392], [1.715, -0.061, 14.61], [9.943, -0.259, 18.204], [1.232, 9.225, 17.77], [7.104, 6.03, 13.652], [7.808, 5.552, 15.185], [9.23, 7.802, 16.496], [2.266, 9.414, 15.323], [4.814, 3.751, 18.138], [1.161, 5.341, 16.653], [5.16, 7.326, 18.45], [7.394, 5.669, 19.749], [2.265, 2.096, 20.099], [-0.205, 3.834, 18.594], [9.246, 6.531, 15.311], [4.008, 7.311, 15.258], [6.028, 2.044, 16.251], [5.526, 5.37, 13.309], [8.07, 3.822, 15.123], [6.644, 2.809, 14.846], [4.323, 6.543, 13.718]]}, "run_times": ["melt and quench of 2 cells with the learned potential PET-MAD, 64 runs (167 atoms): 2,628 to 5,734 s each on 4 vCPUs (AMD EPYC, Intel Xeon).", "r²SCAN relaxation, 127 runs (167 atoms): 89 to 947 s each on 16 vCPUs (AMD EPYC, Intel Xeon).", "HSE06 single point, 4 runs (167 atoms): 550 to 1,149 s each on 16 vCPUs (AMD EPYC, Intel Xeon)."]}